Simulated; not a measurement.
{"formula": "Gd3Y13O24", "space_group": "P1", "property": "effective masses", "method": {"name": "r²SCAN without spin–orbit coupling or phonons, as the bare bands' conductivity masses, averaged over each edge's carriers at 300 K", "program": "The DFT code and BoltzTraP2 26.3.1", "known_error": "We have no test on magnets or on bands as narrow as its holes', whose masses depend strongly on the functional, and whose real carriers often hop as small polarons."}, "notes": ["A carrier's mass is the harmonic mean over directions.", "The distance to the next band is the least at one k-point, among the states within 0.1 eV of the edge.", "A density-of-states mass is that of one band with both spins which would hold as many carriers.", "Spin–orbit coupling on its heavy atoms can change the masses markedly.", "The moments are held in their order, which a real crystal may have lost at 300 K. Another order, even of nearly the same energy, can halve or double a heavy mass.", "Coordinates of k are in the reciprocal axes of the conventional cell.", "The remaining notes are on the crystal's structure and ground state.", "The gap in r²SCAN is typically 20 to 30% too narrow, by our tests.", "r²SCAN can choose the wrong magnetic order, or give one to a crystal that really has none."], "caution": "The crystal's structure or ground state is in some doubt; see the notes after the results.", "values": {"electron_mass_mₑ": 0.64, "electron_masses_by_direction_mₑ": {"at 8° from [110]": 0.65, "across that direction": 0.64}, "electron_density_of_states_mass_mₑ": 0.47, "effective_density_of_conduction_states_at_300_K_per_cm3": 8e+18, "conduction_bottom_at": "Γ", "distance_to_the_next_conduction_band_of_its_spin_eV": 0.44, "distance_to_the_conduction_bottom_of_the_other_spin_eV": 0.03, "hole_mass_mₑ": 6.9, "hole_masses_by_direction_mₑ": {"at 13° from the normal to the ac plane": 5.9, "at 5° from [10−1]": 6.0, "at 13° from [101]": 10}, "hole_density_of_states_mass_mₑ": 6.4, "effective_density_of_valence_states_at_300_K_per_cm3": 4.1e+20, "valence_top_at": "near k = (0.22, −0.19, 0.2)", "distance_to_the_next_valence_band_of_its_spin_eV": 0.0, "distance_to_the_valence_top_of_the_other_spin_eV": 0.04}, "structure": {"cell": {"a": 9.208, "b": 9.224, "c": 9.224, "alpha": 109.5, "beta": 109.43, "gamma": 109.44}, "sites": [["Gd", "1a", 0, 0, 0], ["Gd", "1a", 0.0318, 0.2173, 0.7483], ["Gd", "1a", 0.8128, 0.5308, 0.781], ["Y", "1a", 0.0321, 0.7165, 0.2502], ["Y", "1a", 0.0654, 0.5007, 0.5638], ["Y", "1a", 0.2506, 0.4686, 0.2832], ["Y", "1a", 0.2818, 0.2492, 0.5306], ["Y", "1a", 0.283, 0.7504, 0.032], ["Y", "1a", 0.3153, 0.0322, 0.7806], ["Y", "1a", 0.4981, 0.998, 0.4976], ["Y", "1a", 0.5309, 0.7827, 0.8137], ["Y", "1a", 0.532, 0.2816, 0.3131], ["Y", "1a", 0.564, 0.4995, 0.0642], ["Y", "1a", 0.7483, 0.966, 0.2804], ["Y", "1a", 0.7813, 0.25, 0.0333], ["Y", "1a", 0.781, 0.7483, 0.5294], ["O", "1a", 0.0104, 0.218, 0.4856], ["O", "1a", 0.0111, 0.4893, 0.303], ["O", "1a", 0.0216, 0.2639, 0.0031], ["O", "1a", 0.0462, 0.4827, 0.8028], ["O", "1a", 0.0523, 0.9752, 0.7678], ["O", "1a", 0.0555, 0.7918, 0.046], ["O", "1a", 0.239, 0.9784, 0.4994], ["O", "1a", 0.2533, 0.2109, 0.2636], ["O", "1a", 0.2722, 0.7823, 0.7928], ["O", "1a", 0.2931, 0.7178, 0.2705], ["O", "1a", 0.316, 0.2917, 0.8008], ["O", "1a", 0.3244, 0.5205, 0.5638], ["O", "1a", 0.51, 0.7068, 0.0203], ["O", "1a", 0.5111, 0.5209, 0.2916], ["O", "1a", 0.5206, 0.0198, 0.2592], ["O", "1a", 0.5413, 0.2381, 0.0624], ["O", "1a", 0.5499, 0.2773, 0.5705], ["O", "1a", 0.5543, 0.0116, 0.7608], ["O", "1a", 0.7369, 0.7383, 0.7567], ["O", "1a", 0.7476, 0.9854, 0.5387], ["O", "1a", 0.7709, 0.4772, 0.9921], ["O", "1a", 0.7889, 0.0208, 0.0728], ["O", "1a", 0.8126, 0.5091, 0.5171], ["O", "1a", 0.8237, 0.7601, 0.3023]], "relaxed_in": "r²SCAN", "starting_structure": "a calculated one from the Materials Project"}, "ground_state": {"method": "r²SCAN", "program": "dft", "energy_above_hull_meV_per_atom": 1, "magnetic_order": "ferrimagnetic", "kind_of_order_is_decided_in_this_method": false}, "notes_on_the_results": {"notes": ["The remaining notes are on the crystal's structure and ground state.", "The magnetic order is undecided, since the lowest states are too close to rank with confidence."]}, "run_times": {"this_property": ["r²SCAN single point with band energies, 10 runs (40 atoms, 4×4×4 k-mesh, spin-polarised): from 1.7 min (bands at 1 k-point) to 6.0 min (bands at 160 k-points) on 16 vCPUs (AMD EPYC), summing to 48 min.", "BoltzTraP2, band interpolation and Boltzmann transport (40 atoms, 28 bands, 561 irreducible k-points): 9 s on 4 vCPUs (AMD EPYC).", "Together these used 13 vCPU-hours."]}}